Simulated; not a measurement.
{"material": "amorphous Al₀.₆Si₀.₄O₁.₇ on GaN", "family": "amorphous insulators on GaN and silicon carbide", "design": {"channel": "GaN", "host": "Al", "guest": "Si", "share": 0.4, "nitrogen": 0}, "what": "one periodic stack of amorphous Al₀.₆Si₀.₄O₁.₇ and GaN(0001), with two interfaces", "formula": "Al28Ga120H18N120O89Si19", "method": "Quenched from the melt with the learned potential PET-MAD, and partly relaxed in r²SCAN with the channel's inner planes held. The barriers use this stack's line-up, HSE06 edges for the channel, and dielectric-dependent PBE0 edges for the vibrating glass. The channel is two mirrored halves, whose backs are capped with hydrogen and face each other across a gap.", "check_against_measurements": {"summary": "Barriers for holes were compared with 18 photoemission values from three groups, mostly of simple oxides on GaN. A change of insulator within one group's values was 0.63 eV off, against 1.03 eV for predicting no change, but among the metal oxides alone it was hardly better than predicting no change. Barriers for electrons failed the same check (1.6 eV off, no better than no change), and oxynitrides, the interface's own dipole and the other properties are unchecked.", "properties": {"barrier for holes": {"bar": "missed, with an error in a change of 0.63 eV, where 0.5 was allowed and predicting no change gives 1.03", "least_change_taken_as_resolved": "0.65 eV"}}, "failed": {"barrier for electrons": "an error in a change of 1.63 eV, against a bar of 0.50 and 1.60 for predicting no change"}}, "known_limit": "Against 12 measured cases on GaN and SiC, ten of this method's conduction edges were within about 0.8 eV, as often high as low. MgO's was about 3 eV too low, and that of an oxide of Al and Ti 1.5 eV too high. So a change in the barrier for electrons between insulators was no better than predicting none.", "caveats": ["By our own rule, a cell is partly crystallised if its cations' strongest Bragg peak is over half a perfect crystal's. Glassy ones have 0.15 to 0.4 of it, and some lie between.", "The hybrid's gaps of these glasses can miss those of real films by about 2 eV either way. Silica's is 9.9 eV against a measured 8.9 (Afanas'ev and Stesmans, 2000), and MgO's barriers on GaN are 2.3 eV for holes and 0.1 for electrons, against a measured 1.2 and 2.8 (Supardan and colleagues, 2019)."], "against_photoemission": "This very pair wasn't compared. In the check's Al₂O₃ on GaN, the insulator's conduction edge over the channel's valence edge is 0.13 eV above the median of 3 series of measurements (whose values span 0.8 eV), and the barrier for holes is within 0.1 eV of the median of 2 series of measurements (whose values span 0.8 eV). In the check's Al₀.₆₄Ti₀.₃₆O₁.₆₈ on GaN, the insulator's conduction edge over the channel's valence edge is 1.55 eV above one group's measured value, and the barrier for holes is 0.66 eV above one group's measured value. This design may miss by another amount.", "quench_ps": 13.8, "partly_crystallised": false, "strongest_bragg_peak_of_the_cations": 0.209, "barriers_ev": {"electrons": 3.451, "holes": 1.533}, "r2scan_gap_at_one_k_point_ev": 1.77, "largest_force_left_ev_angstrom": 0.052, "structure_from_learned_potential": {"lattice_angstrom": [[9.567, 5.524, 0.0], [-9.567, 5.524, 0.0], [0.0, 0.0, 46.942]], "sites_fractional": [["Ga", 0.9995, 0.4906, 0.6015], ["Ga", 0.173, 0.8384, 0.5991], ["Ga", 0.0078, 0.0045, 0.5962], ["Ga", 0.1698, 0.336, 0.598], ["Ga", 0.3337, 0.6669, 0.5985], ["Ga", 0.3397, 0.1724, 0.5935], ["Ga", 0.5027, 0.5043, 0.5982], ["Ga", 0.6685, 0.8411, 0.5962], ["Ga", 0.5031, 0.005, 0.5966], ["Ga", 0.6681, 0.3366, 0.5989], ["Ga", 0.8405, 0.6741, 0.5953], ["Ga", 0.8319, 0.1684, 0.5989], ["N", 0.163, 0.6644, 0.5863], ["N", 0.3362, 0.0014, 0.5834], ["N", 0.1709, 0.1706, 0.5823], ["N", 0.3367, 0.5034, 0.5843], ["N", 0.4996, 0.8352, 0.5839], ["N", 0.5065, 0.3423, 0.583], ["N", 0.6696, 0.6726, 0.5839], ["N", 0.8385, 0.0053, 0.5848], ["N", 0.6696, 0.1704, 0.5838], ["N", 0.8384, 0.5028, 0.586], ["N", 0.0092, 0.8383, 0.5831], ["N", 0.0, 0.33, 0.5842], ["Ga", 0.1652, 0.6657, 0.5437], ["Ga", 0.3332, 0.9992, 0.5419], ["Ga", 0.1669, 0.1677, 0.5416], ["Ga", 0.3338, 0.5003, 0.5427], ["Ga", 0.4992, 0.8329, 0.5423], ["Ga", 0.5019, 0.3356, 0.5419], ["Ga", 0.6664, 0.667, 0.5423], ["Ga", 0.8343, 0.0015, 0.5425], ["Ga", 0.6674, 0.1674, 0.5424], ["Ga", 0.8346, 0.4996, 0.5433], ["Ga", 0.0021, 0.8343, 0.5419], ["Ga", 1.0, 0.333, 0.5428], ["N", 0.0, 0.5, 0.5287], ["N", 0.1667, 0.8333, 0.5287], ["N", 0.0, 0.0, 0.5287], ["N", 0.1667, 0.3333, 0.5287], ["N", 0.3333, 0.6667, 0.5287], ["N", 0.3333, 0.1667, 0.5287], ["N", 0.5, 0.5, 0.5287], ["N", 0.6667, 0.8333, 0.5287], ["N", 0.5, 0.0, 0.5287], ["N", 0.6667, 0.3333, 0.5287], ["N", 0.8333, 0.6667, 0.5287], ["N", 0.8333, 0.1667, 0.5287], ["Ga", 0.0, 0.5, 0.4871], ["Ga", 0.1667, 0.8333, 0.4871], ["Ga", 0.0, 0.0, 0.4871], ["Ga", 0.1667, 0.3333, 0.4871], ["Ga", 0.3333, 0.6667, 0.4871], ["Ga", 0.3333, 0.1667, 0.4871], ["Ga", 0.5, 0.5, 0.4871], ["Ga", 0.6667, 0.8333, 0.4871], ["Ga", 0.5, 0.0, 0.4871], ["Ga", 0.6667, 0.3333, 0.4871], ["Ga", 0.8333, 0.6667, 0.4871], ["Ga", 0.8333, 0.1667, 0.4871], ["N", 0.1667, 0.6667, 0.4734], ["N", 0.3333, 1.0, 0.4734], ["N", 0.1667, 0.1667, 0.4734], ["N", 0.3333, 0.5, 0.4734], ["N", 0.5, 0.8333, 0.4734], ["N", 0.5, 0.3333, 0.4734], ["N", 0.6667, 0.6667, 0.4734], ["N", 0.8333, 1.0, 0.4734], ["N", 0.6667, 0.1667, 0.4734], ["N", 0.8333, 0.5, 0.4734], ["N", 0.0, 0.8333, 0.4734], ["N", 1.0, 0.3333, 0.4734], ["Ga", 0.1667, 0.6667, 0.4317], ["Ga", 0.3333, 1.0, 0.4317], ["Ga", 0.1667, 0.1667, 0.4317], ["Ga", 0.3333, 0.5, 0.4317], ["Ga", 0.5, 0.8333, 0.4317], ["Ga", 0.5, 0.3333, 0.4317], ["Ga", 0.6667, 0.6667, 0.4317], ["Ga", 0.8333, 1.0, 0.4317], ["Ga", 0.6667, 0.1667, 0.4317], ["Ga", 0.8333, 0.5, 0.4317], ["Ga", 0.0, 0.8333, 0.4317], ["Ga", 1.0, 0.3333, 0.4317], ["N", 0.0, 0.5, 0.4181], ["N", 0.1667, 0.8333, 0.4181], ["N", 0.0, 0.0, 0.4181], ["N", 0.1667, 0.3333, 0.4181], ["N", 0.3333, 0.6667, 0.4181], ["N", 0.3333, 0.1667, 0.4181], ["N", 0.5, 0.5, 0.4181], ["N", 0.6667, 0.8333, 0.4181], ["N", 0.5, 0.0, 0.4181], ["N", 0.6667, 0.3333, 0.4181], ["N", 0.8333, 0.6667, 0.4181], ["N", 0.8333, 0.1667, 0.4181], ["Ga", 0.0, 0.5, 0.3764], ["Ga", 0.1667, 0.8333, 0.3764], ["Ga", 0.0, 0.0, 0.3764], ["Ga", 0.1667, 0.3333, 0.3764], ["Ga", 0.3333, 0.6667, 0.3764], ["Ga", 0.3333, 0.1667, 0.3764], ["Ga", 0.5, 0.5, 0.3764], ["Ga", 0.6667, 0.8333, 0.3764], ["Ga", 0.5, 0.0, 0.3764], ["Ga", 0.6667, 0.3333, 0.3764], ["Ga", 0.8333, 0.6667, 0.3764], ["Ga", 0.8333, 0.1667, 0.3764], ["N", 0.1667, 0.6667, 0.3628], ["N", 0.3333, 1.0, 0.3628], ["N", 0.1667, 0.1667, 0.3628], ["N", 0.3333, 0.5, 0.3628], ["N", 0.5, 0.8333, 0.3628], ["N", 0.5, 0.3333, 0.3628], ["N", 0.6667, 0.6667, 0.3628], ["N", 0.8333, 1.0, 0.3628], ["N", 0.6667, 0.1667, 0.3628], ["N", 0.8333, 0.5, 0.3628], ["N", 0.0, 0.8333, 0.3628], ["N", 1.0, 0.3333, 0.3628], ["H", 0.3333, 1.0, 0.341], ["H", 0.1667, 0.1667, 0.341], ["H", 0.3333, 0.5, 0.341], ["H", 0.5, 0.8333, 0.341], ["H", 0.6667, 0.6667, 0.341], ["H", 0.6667, 0.1667, 0.341], ["H", 0.8333, 0.5, 0.341], ["H", 0.0, 0.8333, 0.341], ["H", 1.0, 0.3333, 0.341], ["Ga", 0.9996, 0.5056, 0.9989], ["Ga", 0.1645, 0.8363, 0.9983], ["Ga", 0.0014, 0.013, 0.9983], ["Ga", 0.1661, 0.3397, 0.0043], ["Ga", 0.3341, 0.6745, 0.0015], ["Ga", 0.3347, 0.1652, 0.0004], ["Ga", 0.4912, 0.4943, 0.001], ["Ga", 0.6752, 0.8291, 0.0009], ["Ga", 0.5097, 0.0051, 0.9987], ["Ga", 0.6674, 0.342, 0.9989], ["Ga", 0.8248, 0.6799, 0.9994], ["Ga", 0.833, 0.1737, 0.0038], ["N", 0.1642, 0.673, 0.014], ["N", 0.3358, 0.9952, 0.0124], ["N", 0.1681, 0.1708, 0.0139], ["N", 0.3316, 0.5066, 0.0148], ["N", 0.5092, 0.8372, 0.0126], ["N", 0.4964, 0.3319, 0.014], ["N", 0.655, 0.6565, 0.0157], ["N", 0.8337, 0.0045, 0.0141], ["N", 0.6669, 0.1753, 0.0144], ["N", 0.8365, 0.5137, 0.0122], ["N", 0.0013, 0.8431, 0.0109], ["N", 0.9995, 0.3408, 0.0149], ["Ga", 0.1657, 0.6674, 0.0553], ["Ga", 0.3338, 0.9986, 0.0547], ["Ga", 0.1669, 0.1662, 0.0555], ["Ga", 0.3342, 0.5016, 0.0561], ["Ga", 0.5018, 0.8344, 0.0549], ["Ga", 0.4999, 0.333, 0.0553], ["Ga", 0.6652, 0.6648, 0.0564], ["Ga", 0.8336, 0.0001, 0.0556], ["Ga", 0.6657, 0.1679, 0.0556], ["Ga", 0.8338, 0.5018, 0.0544], ["Ga", 0.0006, 0.8345, 0.0545], ["Ga", 0.9999, 0.3351, 0.0563], ["N", 0.0, 0.5, 0.069], ["N", 0.1667, 0.8333, 0.069], ["N", 0.0, 0.0, 0.069], ["N", 0.1667, 0.3333, 0.069], ["N", 0.3333, 0.6667, 0.069], ["N", 0.3333, 0.1667, 0.069], ["N", 0.5, 0.5, 0.069], ["N", 0.6667, 0.8333, 0.069], ["N", 0.5, 0.0, 0.069], ["N", 0.6667, 0.3333, 0.069], ["N", 0.8333, 0.6667, 0.069], ["N", 0.8333, 0.1667, 0.069], ["Ga", 0.0, 0.5, 0.1107], ["Ga", 0.1667, 0.8333, 0.1107], ["Ga", 0.0, 0.0, 0.1107], ["Ga", 0.1667, 0.3333, 0.1107], ["Ga", 0.3333, 0.6667, 0.1107], ["Ga", 0.3333, 0.1667, 0.1107], ["Ga", 0.5, 0.5, 0.1107], ["Ga", 0.6667, 0.8333, 0.1107], ["Ga", 0.5, 0.0, 0.1107], ["Ga", 0.6667, 0.3333, 0.1107], ["Ga", 0.8333, 0.6667, 0.1107], ["Ga", 0.8333, 0.1667, 0.1107], ["N", 0.1667, 0.6667, 0.1243], ["N", 0.3333, 1.0, 0.1243], ["N", 0.1667, 0.1667, 0.1243], ["N", 0.3333, 0.5, 0.1243], ["N", 0.5, 0.8333, 0.1243], ["N", 0.5, 0.3333, 0.1243], ["N", 0.6667, 0.6667, 0.1243], ["N", 0.8333, 1.0, 0.1243], ["N", 0.6667, 0.1667, 0.1243], ["N", 0.8333, 0.5, 0.1243], ["N", 0.0, 0.8333, 0.1243], ["N", 1.0, 0.3333, 0.1243], ["Ga", 0.1667, 0.6667, 0.166], ["Ga", 0.3333, 1.0, 0.166], ["Ga", 0.1667, 0.1667, 0.166], ["Ga", 0.3333, 0.5, 0.166], ["Ga", 0.5, 0.8333, 0.166], ["Ga", 0.5, 0.3333, 0.166], ["Ga", 0.6667, 0.6667, 0.166], ["Ga", 0.8333, 1.0, 0.166], ["Ga", 0.6667, 0.1667, 0.166], ["Ga", 0.8333, 0.5, 0.166], ["Ga", 0.0, 0.8333, 0.166], ["Ga", 1.0, 0.3333, 0.166], ["N", 0.0, 0.5, 0.1796], ["N", 0.1667, 0.8333, 0.1796], ["N", 0.0, 0.0, 0.1796], ["N", 0.1667, 0.3333, 0.1796], ["N", 0.3333, 0.6667, 0.1796], ["N", 0.3333, 0.1667, 0.1796], ["N", 0.5, 0.5, 0.1796], ["N", 0.6667, 0.8333, 0.1796], ["N", 0.5, 0.0, 0.1796], ["N", 0.6667, 0.3333, 0.1796], ["N", 0.8333, 0.6667, 0.1796], ["N", 0.8333, 0.1667, 0.1796], ["Ga", 0.0, 0.5, 0.2213], ["Ga", 0.1667, 0.8333, 0.2213], ["Ga", 0.0, 0.0, 0.2213], ["Ga", 0.1667, 0.3333, 0.2213], ["Ga", 0.3333, 0.6667, 0.2213], ["Ga", 0.3333, 0.1667, 0.2213], ["Ga", 0.5, 0.5, 0.2213], ["Ga", 0.6667, 0.8333, 0.2213], ["Ga", 0.5, 0.0, 0.2213], ["Ga", 0.6667, 0.3333, 0.2213], ["Ga", 0.8333, 0.6667, 0.2213], ["Ga", 0.8333, 0.1667, 0.2213], ["N", 0.1667, 0.6667, 0.2349], ["N", 0.3333, 1.0, 0.2349], ["N", 0.1667, 0.1667, 0.2349], ["N", 0.3333, 0.5, 0.2349], ["N", 0.5, 0.8333, 0.2349], ["N", 0.5, 0.3333, 0.2349], ["N", 0.6667, 0.6667, 0.2349], ["N", 0.8333, 1.0, 0.2349], ["N", 0.6667, 0.1667, 0.2349], ["N", 0.8333, 0.5, 0.2349], ["N", 0.0, 0.8333, 0.2349], ["N", 1.0, 0.3333, 0.2349], ["H", 0.3333, 1.0, 0.2567], ["H", 0.1667, 0.1667, 0.2567], ["H", 0.3333, 0.5, 0.2567], ["H", 0.5, 0.8333, 0.2567], ["H", 0.6667, 0.6667, 0.2567], ["H", 0.6667, 0.1667, 0.2567], ["H", 0.8333, 0.5, 0.2567], ["H", 0.0, 0.8333, 0.2567], ["H", 1.0, 0.3333, 0.2567], ["Si", 0.3209, 0.1444, 0.9295], ["Al", 0.6354, 0.9773, 0.6567], ["O", 0.6925, 0.3326, 0.8096], ["O", 0.861, 0.2903, 0.7355], ["O", 0.7382, 0.0137, 0.7466], ["O", 0.5005, 0.0015, 0.6361], ["Al", 0.0134, 0.0864, 0.6925], ["Al", 0.0935, 0.7097, 0.7027], ["O", 0.6167, 0.0705, 0.8182], ["O", 0.7739, 0.7917, 0.9706], ["O", 0.2507, 0.8813, 0.8301], ["O", 0.2778, 0.9218, 0.7715], ["O", 0.9208, 0.9104, 0.6817], ["O", 0.9706, 0.7163, 0.6791], ["Al", 0.8548, 0.5463, 0.8758], ["O", 0.2132, 0.5224, 0.8734], ["Al", 0.496, 0.2307, 0.6548], ["Si", 0.1708, 0.6649, 0.949], ["O", 0.4755, 0.2282, 0.9179], ["O", 0.7295, 0.2186, 0.921], ["O", 0.4765, 0.8455, 0.6736], ["Al", 0.859, 0.2894, 0.8926], ["Al", 0.4823, 0.6134, 0.7435], ["O", 0.1826, 0.866, 0.6396], ["O", 0.221, 0.9994, 0.9141], ["O", 0.386, 0.5683, 0.6829], ["O", 0.2046, 0.3963, 0.7931], ["O", 0.7488, 0.469, 0.904], ["O", 0.8549, 0.196, 0.9638], ["O", 0.1186, 0.1566, 0.8221], ["O", 0.3551, 0.1221, 0.7344], ["O", 0.2279, 0.6459, 0.7836], ["O", 0.4723, 0.9527, 0.7316], ["O", 0.1799, 0.3177, 0.6359], ["Al", 0.0765, 0.7777, 0.8462], ["O", 0.0942, 0.6395, 0.8321], ["Al", 0.0981, 0.8792, 0.7585], ["O", 0.694, 0.0235, 0.6957], ["O", 0.1245, 0.8509, 0.7238], ["O", 0.9226, 0.8504, 0.9161], ["Al", 0.1971, 0.1803, 0.6462], ["O", 0.5451, 0.1398, 0.7697], ["Al", 0.0761, 0.8388, 0.9177], ["O", 0.1897, 0.1495, 0.6841], ["Si", 0.7287, 0.5559, 0.7474], ["O", 0.7541, 0.9882, 0.93], ["O", 0.5717, 0.5234, 0.742], ["O", 0.543, 0.5485, 0.6372], ["Al", 0.5007, 0.5065, 0.6753], ["O", 0.3174, 0.7026, 0.9638], ["O", 0.9658, 0.8452, 0.8385], ["O", 0.4696, 0.04, 0.8635], ["O", 0.0542, 0.017, 0.6349], ["O", 0.6732, 0.8545, 0.6371], ["Si", 0.8638, 0.4109, 0.7164], ["O", 0.4565, 0.6281, 0.7821], ["O", 0.9483, 0.1722, 0.7869], ["Al", 0.0713, 0.491, 0.8485], ["Al", 0.9139, 0.825, 0.8013], ["Al", 0.172, 0.3566, 0.8912], ["O", 0.8155, 0.5578, 0.8401], ["O", 0.5041, 0.6894, 0.8401], ["Al", 0.3461, 0.9089, 0.6607], ["O", 0.2106, 0.6792, 0.9148], ["O", 0.0029, 0.0463, 0.8737], ["Si", 0.2818, 0.541, 0.7756], ["Si", 0.5755, 0.1764, 0.8026], ["O", 0.2365, 0.2872, 0.8688], ["Al", 0.8469, 0.7432, 0.699], ["Al", 0.1921, 0.7638, 0.7986], ["Si", 0.3511, 0.6817, 0.6702], ["O", 0.9938, 0.054, 0.9588], ["O", 0.7507, 0.2043, 0.865], ["Al", 0.8464, 0.1522, 0.717], ["O", 0.644, 0.9409, 0.8639], ["Si", 0.3074, 0.627, 0.8991], ["O", 0.6481, 0.3211, 0.6368], ["Al", 0.575, 0.6534, 0.8103], ["Si", 0.7117, 0.0965, 0.9434], ["Si", 0.6235, 0.0654, 0.8528], ["Si", 0.3079, 0.3983, 0.9445], ["Al", 0.0071, 0.2127, 0.9457], ["O", 0.3503, 0.1916, 0.6327], ["O", 0.6775, 0.6508, 0.6822], ["O", 0.7746, 0.5553, 0.7806], ["O", 0.7873, 0.1458, 0.6403], ["Si", 0.7115, 0.4873, 0.8125], ["O", 0.5738, 0.4967, 0.8165], ["O", 0.4668, 0.7311, 0.8935], ["O", 0.1208, 0.7841, 0.9534], ["O", 0.4646, 0.3334, 0.6822], ["Si", 0.4101, 0.0315, 0.7512], ["O", 0.5715, 0.0281, 0.9614], ["Al", 0.0123, 0.8515, 0.653], ["O", 0.6766, 0.3764, 0.9621], ["O", 0.977, 0.4166, 0.6382], ["Si", 0.5862, 0.7764, 0.8673], ["O", 0.8185, 0.3368, 0.684], ["O", 0.9745, 0.103, 0.7272], ["O", 0.0072, 0.2773, 0.9102], ["O", 0.299, 0.5203, 0.7422], ["O", 0.0304, 0.3329, 0.8345], ["O", 0.5629, 0.7699, 0.7254], ["O", 0.7199, 0.7639, 0.8763], ["O", 0.2928, 0.4904, 0.9184], ["Si", 0.6031, 0.9281, 0.7252], ["O", 0.3083, 0.1187, 0.9635], ["Si", 0.0722, 0.2645, 0.8084], ["Al", 0.847, 0.9059, 0.9412], ["O", 0.958, 0.2116, 0.6815], ["Al", 0.8999, 0.8646, 0.8745], ["O", 0.238, 0.0603, 0.8585], ["O", 0.0371, 0.7687, 0.7898], ["O", 0.9905, 0.9494, 0.7716], ["O", 0.0105, 0.738, 0.8829], ["O", 0.743, 0.7842, 0.8008], ["Al", 0.3455, 0.1693, 0.7005], ["Al", 0.9038, 0.0429, 0.7621], ["Al", 0.6951, 0.7119, 0.6468], ["O", 0.4019, 0.0767, 0.6775], ["O", 0.2396, 0.7337, 0.6821], ["O", 0.4465, 0.4726, 0.9623], ["O", 0.8535, 0.7389, 0.6326], ["O", 0.8371, 0.7115, 0.735], ["O", 0.316, 0.6618, 0.6367], ["O", 0.1626, 0.3453, 0.9636], ["O", 0.9535, 0.4583, 0.8773], ["Al", 0.6486, 0.3348, 0.9267], ["O", 0.744, 0.4445, 0.7271], ["O", 0.4286, 0.1492, 0.817], ["Si", 0.8936, 0.2895, 0.66], ["Si", 0.1439, 0.1353, 0.8552], ["Si", 0.3537, 0.0402, 0.8424], ["O", 0.0142, 0.5465, 0.7169], ["O", 0.0412, 0.5201, 0.9603], ["O", 0.2569, 0.2566, 0.9259]]}, "structure_after_r2scan": {"lattice_angstrom": [[9.567, 5.524, 0.0], [-9.567, 5.524, 0.0], [0.0, 0.0, 46.942]], "sites_fractional": [["Ga", 0.9975, 0.4862, 0.6017], ["Ga", 0.1712, 0.8348, 0.5992], ["Ga", 0.0061, 0.0006, 0.5964], ["Ga", 0.168, 0.332, 0.5981], ["Ga", 0.332, 0.6632, 0.5985], ["Ga", 0.338, 0.1692, 0.5937], ["Ga", 0.5012, 0.5008, 0.5982], ["Ga", 0.6671, 0.8371, 0.5964], ["Ga", 0.5015, 0.0014, 0.5969], ["Ga", 0.6657, 0.3323, 0.5989], ["Ga", 0.8389, 0.6705, 0.5953], ["Ga", 0.8303, 0.1649, 0.5992], ["N", 0.1614, 0.6611, 0.5863], ["N", 0.3349, 0.9985, 0.5835], ["N", 0.1692, 0.1668, 0.5823], ["N", 0.3351, 0.4998, 0.5844], ["N", 0.4984, 0.8318, 0.584], ["N", 0.5047, 0.3389, 0.583], ["N", 0.6683, 0.6693, 0.5839], ["N", 0.837, 0.002, 0.5849], ["N", 0.6683, 0.1668, 0.5838], ["N", 0.8367, 0.4992, 0.5861], ["N", 0.0076, 0.8352, 0.5831], ["N", 0.9986, 0.3269, 0.5842], ["Ga", 0.1648, 0.6652, 0.5438], ["Ga", 0.3331, 0.9988, 0.5421], ["Ga", 0.1667, 0.1673, 0.5417], ["Ga", 0.3336, 0.4998, 0.5429], ["Ga", 0.4991, 0.8327, 0.5425], ["Ga", 0.5016, 0.3352, 0.5421], ["Ga", 0.6662, 0.6667, 0.5423], ["Ga", 0.8343, 0.0013, 0.5427], ["Ga", 0.6672, 0.167, 0.5426], ["Ga", 0.8344, 0.4991, 0.5435], ["Ga", 0.002, 0.8341, 0.5421], ["Ga", 0.9998, 0.3325, 0.543], ["N", 0.0, 0.5, 0.5287], ["N", 0.1667, 0.8333, 0.5287], ["N", 0.0, 0.0, 0.5287], ["N", 0.1667, 0.3333, 0.5287], ["N", 0.3333, 0.6667, 0.5287], ["N", 0.3333, 0.1667, 0.5287], ["N", 0.5, 0.5, 0.5287], ["N", 0.6667, 0.8333, 0.5287], ["N", 0.5, 0.0, 0.5287], ["N", 0.6667, 0.3333, 0.5287], ["N", 0.8333, 0.6667, 0.5287], ["N", 0.8333, 0.1667, 0.5287], ["Ga", 0.0, 0.5, 0.4871], ["Ga", 0.1667, 0.8333, 0.4871], ["Ga", 0.0, 0.0, 0.4871], ["Ga", 0.1667, 0.3333, 0.4871], ["Ga", 0.3333, 0.6667, 0.4871], ["Ga", 0.3333, 0.1667, 0.4871], ["Ga", 0.5, 0.5, 0.4871], ["Ga", 0.6667, 0.8333, 0.4871], ["Ga", 0.5, 0.0, 0.4871], ["Ga", 0.6667, 0.3333, 0.4871], ["Ga", 0.8333, 0.6667, 0.4871], ["Ga", 0.8333, 0.1667, 0.4871], ["N", 0.1667, 0.6667, 0.4734], ["N", 0.3333, 1.0, 0.4734], ["N", 0.1667, 0.1667, 0.4734], ["N", 0.3333, 0.5, 0.4734], ["N", 0.5, 0.8333, 0.4734], ["N", 0.5, 0.3333, 0.4734], ["N", 0.6667, 0.6667, 0.4734], ["N", 0.8333, 1.0, 0.4734], ["N", 0.6667, 0.1667, 0.4734], ["N", 0.8333, 0.5, 0.4734], ["N", 0.0, 0.8333, 0.4734], ["N", 1.0, 0.3333, 0.4734], ["Ga", 0.1667, 0.6667, 0.4317], ["Ga", 0.3333, 1.0, 0.4317], ["Ga", 0.1667, 0.1667, 0.4317], ["Ga", 0.3333, 0.5, 0.4317], ["Ga", 0.5, 0.8333, 0.4317], ["Ga", 0.5, 0.3333, 0.4317], ["Ga", 0.6667, 0.6667, 0.4317], ["Ga", 0.8333, 1.0, 0.4317], ["Ga", 0.6667, 0.1667, 0.4317], ["Ga", 0.8333, 0.5, 0.4317], ["Ga", 0.0, 0.8333, 0.4317], ["Ga", 1.0, 0.3333, 0.4317], ["N", 0.0, 0.5, 0.4181], ["N", 0.1667, 0.8333, 0.4181], ["N", 0.0, 0.0, 0.4181], ["N", 0.1667, 0.3333, 0.4181], ["N", 0.3333, 0.6667, 0.4181], ["N", 0.3333, 0.1667, 0.4181], ["N", 0.5, 0.5, 0.4181], ["N", 0.6667, 0.8333, 0.4181], ["N", 0.5, 0.0, 0.4181], ["N", 0.6667, 0.3333, 0.4181], ["N", 0.8333, 0.6667, 0.4181], ["N", 0.8333, 0.1667, 0.4181], ["Ga", 0.0, 0.5, 0.3764], ["Ga", 0.1667, 0.8333, 0.3764], ["Ga", 0.0, 0.0, 0.3764], ["Ga", 0.1667, 0.3333, 0.3764], ["Ga", 0.3333, 0.6667, 0.3764], ["Ga", 0.3333, 0.1667, 0.3764], ["Ga", 0.5, 0.5, 0.3764], ["Ga", 0.6667, 0.8333, 0.3764], ["Ga", 0.5, 0.0, 0.3764], ["Ga", 0.6667, 0.3333, 0.3764], ["Ga", 0.8333, 0.6667, 0.3764], ["Ga", 0.8333, 0.1667, 0.3764], ["N", 0.1667, 0.6667, 0.3628], ["N", 0.3333, 1.0, 0.3628], ["N", 0.1667, 0.1667, 0.3628], ["N", 0.3333, 0.5, 0.3628], ["N", 0.5, 0.8333, 0.3628], ["N", 0.5, 0.3333, 0.3628], ["N", 0.6667, 0.6667, 0.3628], ["N", 0.8333, 1.0, 0.3628], ["N", 0.6667, 0.1667, 0.3628], ["N", 0.8333, 0.5, 0.3628], ["N", 0.0, 0.8333, 0.3628], ["N", 1.0, 0.3333, 0.3628], ["H", 0.3333, 1.0, 0.341], ["H", 0.1667, 0.1667, 0.341], ["H", 0.3333, 0.5, 0.341], ["H", 0.5, 0.8333, 0.341], ["H", 0.6667, 0.6667, 0.341], ["H", 0.6667, 0.1667, 0.341], ["H", 0.8333, 0.5, 0.341], ["H", 0.0, 0.8333, 0.341], ["H", 1.0, 0.3333, 0.341], ["Ga", 0.9992, 0.5033, 0.9988], ["Ga", 0.1641, 0.8349, 0.9977], ["Ga", 0.0011, 0.0102, 0.998], ["Ga", 0.1654, 0.3378, 0.0038], ["Ga", 0.3333, 0.6729, 0.0014], ["Ga", 0.3337, 0.1623, 0.0001], ["Ga", 0.4903, 0.4922, 0.0005], ["Ga", 0.6746, 0.8264, 0.0005], ["Ga", 0.5091, 0.003, 0.9987], ["Ga", 0.6669, 0.3399, 0.9986], ["Ga", 0.8237, 0.6769, 0.9988], ["Ga", 0.832, 0.1711, 0.0035], ["N", 0.1635, 0.6715, 0.0139], ["N", 0.3359, 0.9934, 0.0126], ["N", 0.1676, 0.1692, 0.0138], ["N", 0.3309, 0.5048, 0.0146], ["N", 0.5087, 0.8352, 0.0126], ["N", 0.4959, 0.33, 0.0138], ["N", 0.6547, 0.6545, 0.0156], ["N", 0.8333, 0.002, 0.0139], ["N", 0.6669, 0.1736, 0.0143], ["N", 0.836, 0.5117, 0.0119], ["N", 0.0003, 0.8407, 0.0108], ["N", 0.9989, 0.3384, 0.0148], ["Ga", 0.1656, 0.6675, 0.0551], ["Ga", 0.3337, 0.9981, 0.0546], ["Ga", 0.1668, 0.1661, 0.0553], ["Ga", 0.334, 0.5014, 0.0559], ["Ga", 0.5018, 0.8342, 0.0547], ["Ga", 0.4998, 0.3328, 0.0551], ["Ga", 0.665, 0.6645, 0.0562], ["Ga", 0.8335, 0.9999, 0.0555], ["Ga", 0.6657, 0.1678, 0.0554], ["Ga", 0.8338, 0.5018, 0.0541], ["Ga", 0.0005, 0.8343, 0.0542], ["Ga", 0.9999, 0.3349, 0.0561], ["N", 0.0, 0.5, 0.069], ["N", 0.1667, 0.8333, 0.069], ["N", 0.0, 0.0, 0.069], ["N", 0.1667, 0.3333, 0.069], ["N", 0.3333, 0.6667, 0.069], ["N", 0.3333, 0.1667, 0.069], ["N", 0.5, 0.5, 0.069], ["N", 0.6667, 0.8333, 0.069], ["N", 0.5, 0.0, 0.069], ["N", 0.6667, 0.3333, 0.069], ["N", 0.8333, 0.6667, 0.069], ["N", 0.8333, 0.1667, 0.069], ["Ga", 0.0, 0.5, 0.1107], ["Ga", 0.1667, 0.8333, 0.1107], ["Ga", 0.0, 0.0, 0.1107], ["Ga", 0.1667, 0.3333, 0.1107], ["Ga", 0.3333, 0.6667, 0.1107], ["Ga", 0.3333, 0.1667, 0.1107], ["Ga", 0.5, 0.5, 0.1107], ["Ga", 0.6667, 0.8333, 0.1107], ["Ga", 0.5, 0.0, 0.1107], ["Ga", 0.6667, 0.3333, 0.1107], ["Ga", 0.8333, 0.6667, 0.1107], ["Ga", 0.8333, 0.1667, 0.1107], ["N", 0.1667, 0.6667, 0.1243], ["N", 0.3333, 1.0, 0.1243], ["N", 0.1667, 0.1667, 0.1243], ["N", 0.3333, 0.5, 0.1243], ["N", 0.5, 0.8333, 0.1243], ["N", 0.5, 0.3333, 0.1243], ["N", 0.6667, 0.6667, 0.1243], ["N", 0.8333, 1.0, 0.1243], ["N", 0.6667, 0.1667, 0.1243], ["N", 0.8333, 0.5, 0.1243], ["N", 0.0, 0.8333, 0.1243], ["N", 1.0, 0.3333, 0.1243], ["Ga", 0.1667, 0.6667, 0.166], ["Ga", 0.3333, 1.0, 0.166], ["Ga", 0.1667, 0.1667, 0.166], ["Ga", 0.3333, 0.5, 0.166], ["Ga", 0.5, 0.8333, 0.166], ["Ga", 0.5, 0.3333, 0.166], ["Ga", 0.6667, 0.6667, 0.166], ["Ga", 0.8333, 1.0, 0.166], ["Ga", 0.6667, 0.1667, 0.166], ["Ga", 0.8333, 0.5, 0.166], ["Ga", 0.0, 0.8333, 0.166], ["Ga", 1.0, 0.3333, 0.166], ["N", 0.0, 0.5, 0.1796], ["N", 0.1667, 0.8333, 0.1796], ["N", 0.0, 0.0, 0.1796], ["N", 0.1667, 0.3333, 0.1796], ["N", 0.3333, 0.6667, 0.1796], ["N", 0.3333, 0.1667, 0.1796], ["N", 0.5, 0.5, 0.1796], ["N", 0.6667, 0.8333, 0.1796], ["N", 0.5, 0.0, 0.1796], ["N", 0.6667, 0.3333, 0.1796], ["N", 0.8333, 0.6667, 0.1796], ["N", 0.8333, 0.1667, 0.1796], ["Ga", 0.0, 0.5, 0.2213], ["Ga", 0.1667, 0.8333, 0.2213], ["Ga", 0.0, 0.0, 0.2213], ["Ga", 0.1667, 0.3333, 0.2213], ["Ga", 0.3333, 0.6667, 0.2213], ["Ga", 0.3333, 0.1667, 0.2213], ["Ga", 0.5, 0.5, 0.2213], ["Ga", 0.6667, 0.8333, 0.2213], ["Ga", 0.5, 0.0, 0.2213], ["Ga", 0.6667, 0.3333, 0.2213], ["Ga", 0.8333, 0.6667, 0.2213], ["Ga", 0.8333, 0.1667, 0.2213], ["N", 0.1667, 0.6667, 0.2349], ["N", 0.3333, 1.0, 0.2349], ["N", 0.1667, 0.1667, 0.2349], ["N", 0.3333, 0.5, 0.2349], ["N", 0.5, 0.8333, 0.2349], ["N", 0.5, 0.3333, 0.2349], ["N", 0.6667, 0.6667, 0.2349], ["N", 0.8333, 1.0, 0.2349], ["N", 0.6667, 0.1667, 0.2349], ["N", 0.8333, 0.5, 0.2349], ["N", 0.0, 0.8333, 0.2349], ["N", 1.0, 0.3333, 0.2349], ["H", 0.3333, 1.0, 0.2567], ["H", 0.1667, 0.1667, 0.2567], ["H", 0.3333, 0.5, 0.2567], ["H", 0.5, 0.8333, 0.2567], ["H", 0.6667, 0.6667, 0.2567], ["H", 0.6667, 0.1667, 0.2567], ["H", 0.8333, 0.5, 0.2567], ["H", 0.0, 0.8333, 0.2567], ["H", 1.0, 0.3333, 0.2567], ["Si", 0.3152, 0.1318, 0.9298], ["Al", 0.6302, 0.9672, 0.6571], ["O", 0.6862, 0.3174, 0.8105], ["O", 0.849, 0.2752, 0.7353], ["O", 0.7317, 0.9985, 0.747], ["O", 0.4958, 0.9918, 0.6361], ["Al", 0.009, 0.0772, 0.6929], ["Al", 0.0865, 0.6955, 0.7028], ["O", 0.6075, 0.0542, 0.818], ["O", 0.7701, 0.7854, 0.97], ["O", 0.2407, 0.8656, 0.8306], ["O", 0.2705, 0.9088, 0.7719], ["O", 0.9185, 0.9008, 0.6821], ["O", 0.966, 0.7057, 0.6791], ["Al", 0.8467, 0.5333, 0.8759], ["O", 0.2057, 0.5112, 0.8733], ["Al", 0.4916, 0.2225, 0.655], ["Si", 0.1683, 0.6582, 0.9488], ["O", 0.4713, 0.2129, 0.9191], ["O", 0.7273, 0.2123, 0.9209], ["O", 0.4701, 0.8343, 0.6733], ["Al", 0.8526, 0.2726, 0.892], ["Al", 0.4742, 0.5989, 0.7439], ["O", 0.1791, 0.8585, 0.6397], ["O", 0.2154, 0.9881, 0.9141], ["O", 0.3794, 0.5562, 0.6825], ["O", 0.1973, 0.3831, 0.7936], ["O", 0.734, 0.4595, 0.9031], ["O", 0.8529, 0.1892, 0.9636], ["O", 0.1141, 0.1443, 0.8219], ["O", 0.348, 0.1088, 0.7344], ["O", 0.2236, 0.6344, 0.7836], ["O", 0.4658, 0.9407, 0.7319], ["O", 0.1732, 0.308, 0.6358], ["Al", 0.065, 0.7597, 0.8462], ["O", 0.086, 0.6236, 0.8318], ["Al", 0.0917, 0.8652, 0.7591], ["O", 0.6865, 0.0095, 0.6961], ["O", 0.1145, 0.8339, 0.7245], ["O", 0.9199, 0.8433, 0.915], ["Al", 0.1929, 0.1729, 0.6467], ["O", 0.538, 0.1282, 0.77], ["Al", 0.0708, 0.8269, 0.9167], ["O", 0.1852, 0.1399, 0.6844], ["Si", 0.7194, 0.541, 0.7472], ["O", 0.7533, 0.9834, 0.9296], ["O", 0.5621, 0.5078, 0.7416], ["O", 0.5413, 0.5413, 0.6372], ["Al", 0.4978, 0.4983, 0.6753], ["O", 0.3152, 0.698, 0.9636], ["O", 0.9586, 0.8335, 0.8392], ["O", 0.4604, 0.0215, 0.8635], ["O", 0.0512, 0.0094, 0.6351], ["O", 0.6695, 0.8463, 0.6372], ["Si", 0.8545, 0.3964, 0.7161], ["O", 0.4497, 0.6121, 0.7824], ["O", 0.9414, 0.1596, 0.7872], ["Al", 0.0617, 0.4762, 0.8487], ["Al", 0.907, 0.8119, 0.8019], ["Al", 0.1665, 0.3454, 0.8905], ["O", 0.8121, 0.5468, 0.8399], ["O", 0.4962, 0.6717, 0.8404], ["Al", 0.3419, 0.8995, 0.6608], ["O", 0.2065, 0.6689, 0.9148], ["O", 0.9961, 0.0395, 0.8732], ["Si", 0.2752, 0.5274, 0.776], ["Si", 0.5677, 0.1623, 0.8031], ["O", 0.2342, 0.2769, 0.8688], ["Al", 0.8433, 0.7327, 0.6994], ["Al", 0.1839, 0.748, 0.7992], ["Si", 0.3446, 0.6705, 0.6701], ["O", 0.9903, 0.0457, 0.9584], ["O", 0.7412, 0.1873, 0.8651], ["Al", 0.8381, 0.1376, 0.7174], ["O", 0.6384, 0.9254, 0.8628], ["Si", 0.3014, 0.6153, 0.8989], ["O", 0.642, 0.3115, 0.6366], ["Al", 0.5675, 0.636, 0.8107], ["Si", 0.7095, 0.0903, 0.9432], ["Si", 0.6145, 0.0488, 0.8526], ["Si", 0.304, 0.3882, 0.9441], ["Al", 0.0031, 0.2035, 0.9453], ["O", 0.3462, 0.1855, 0.6329], ["O", 0.6744, 0.6426, 0.6822], ["O", 0.764, 0.5358, 0.7802], ["O", 0.7821, 0.1357, 0.6402], ["Si", 0.7055, 0.4725, 0.8126], ["O", 0.5672, 0.4803, 0.8171], ["O", 0.4609, 0.7195, 0.8935], ["O", 0.1149, 0.7747, 0.9529], ["O", 0.46, 0.3244, 0.6823], ["Si", 0.403, 0.0189, 0.7517], ["O", 0.5704, 0.0222, 0.9616], ["Al", 0.009, 0.8434, 0.6534], ["O", 0.6772, 0.3711, 0.9618], ["O", 0.9702, 0.4057, 0.6381], ["Si", 0.5791, 0.7614, 0.8672], ["O", 0.809, 0.3228, 0.6837], ["O", 0.9681, 0.0912, 0.7276], ["O", 0.0025, 0.2647, 0.9096], ["O", 0.2913, 0.5059, 0.7426], ["O", 0.023, 0.3174, 0.8354], ["O", 0.552, 0.755, 0.7256], ["O", 0.7132, 0.751, 0.8769], ["O", 0.287, 0.4785, 0.9179], ["Si", 0.5957, 0.9142, 0.7258], ["O", 0.2984, 0.1041, 0.9639], ["Si", 0.0652, 0.251, 0.8088], ["Al", 0.8442, 0.8981, 0.9405], ["O", 0.9513, 0.1996, 0.6817], ["Al", 0.892, 0.8584, 0.8741], ["O", 0.2307, 0.0476, 0.8587], ["O", 0.0289, 0.7539, 0.7903], ["O", 0.9831, 0.9351, 0.772], ["O", 0.0066, 0.7201, 0.8832], ["O", 0.7353, 0.7663, 0.8012], ["Al", 0.3417, 0.1602, 0.7008], ["Al", 0.8984, 0.0302, 0.7625], ["Al", 0.6927, 0.7046, 0.647], ["O", 0.3965, 0.0676, 0.6775], ["O", 0.2329, 0.7218, 0.6821], ["O", 0.4419, 0.4644, 0.9621], ["O", 0.8511, 0.7326, 0.6327], ["O", 0.8274, 0.6976, 0.7352], ["O", 0.31, 0.652, 0.6365], ["O", 0.1588, 0.3361, 0.9632], ["O", 0.9429, 0.4422, 0.8774], ["Al", 0.6445, 0.3263, 0.9265], ["O", 0.7358, 0.4319, 0.7264], ["O", 0.4205, 0.1338, 0.8174], ["Si", 0.8879, 0.2785, 0.6601], ["Si", 0.1395, 0.1251, 0.8551], ["Si", 0.3446, 0.0244, 0.8427], ["O", 0.0061, 0.5304, 0.716], ["O", 0.0402, 0.5128, 0.9604], ["O", 0.2553, 0.2463, 0.926]]}, "definitions": "The barrier for holes is the channel's valence edge less the insulator's, and that for electrons is the insulator's conduction edge less the channel's. By our own rule, the glass's valence edge passes over one filled level for every 20 anions, which in oxides usually puts it 0.2 to 0.7 eV under the highest, and with nitrogen can put it further. Its conduction edge passes over up to as many empty levels that are spread over fewer than ten atoms.", "run_times": ["r²SCAN and HSE06 on the channel's crystal (4 atoms): 11 s on 16 vCPUs (Intel Xeon).", "melt, quench and vibrations of the glass with PET-MAD, 6 runs (116 atoms): 2,317 to 2,415 s each on 4 vCPUs (AMD EPYC).", "r²SCAN relaxation of the glass in the DFT code, 6 runs (116 atoms): 118 to 211 s each on 16 vCPUs (AMD EPYC, Intel Xeon).", "levels of the glass in the DFT code, once with HSE06 and twice with dielectric-dependent PBE0, 6 runs (116 atoms): 167 to 314 s each on 16 vCPUs (AMD EPYC, Intel Xeon).", "melt and quench of the insulator on the channel with PET-MAD, 10 runs (304 atoms): 1,662 to 3,035 s each on 16 vCPUs (AMD EPYC).", "r²SCAN relaxation of the stack in the DFT code, 10 runs (394 atoms): 287 to 1,329 s each on 16 vCPUs (AMD EPYC, Intel Xeon)."]}